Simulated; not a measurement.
{"formula": "LaIrIn5", "space_group": "P4/mmm", "property": "vacancy", "of": {"defect": "La vacancy", "charge": 0}, "method": {"name": "r²SCAN supercell, relaxed in a fixed cell", "program": "dft", "known_error": "In 25 pure metals the vacancy's energy was 0.3 eV from the measured one on average and up to 1.1 eV off; no alloy or metallic compound was checked, and of magnetic compounds only two oxides, whose O vacancies were 0.3 and 0.9 eV too high."}, "notes": ["It is in a supercell of 56 atoms that repeats every 12.1 Å.", "In the compound the chemical potential of La is at most its element's, and wherever it is lower, the vacancy costs less by as much.", "The values leave out spin–orbit coupling."], "caution": "Some of these results are doubtful; see the notes after them.", "values": {"formation_energy_with_its_atom_put_in_its_element_eV": 3.03, "the_same_with_no_atom_moved_eV": 3.43, "element_as": "double hcp La (space group P6_3/mmc)", "change_of_net_moment_muB": 0.0}, "structure": {"cell": {"a": 4.718, "c": 7.62}, "sites": [["La", "1a", 0, 0, 0], ["Ir", "1b", 0, 0, 0.5], ["In", "1c", 0.5, 0.5, 0], ["In", "4i", 0, 0.5, 0.3075]], "relaxed_in": "r²SCAN", "starting_structure": "a calculated one from the Materials Project"}, "ground_state": {"method": "r²SCAN", "program": "dft", "energy_above_hull_meV_per_atom": 0, "magnetic_order": "none"}, "notes_on_the_results": {"notes": ["The energy with no atom moved is rough, since it adds the gain by relaxing as found on the relaxation's coarser k-points.", "Relaxing moves the nearest atoms: 12 In by 0.12 Å inwards on average; 2 Ir by 0.03 Å outwards.", "The final run's finer k-points lowered the vacancy's energy by 0.19 eV, which is included. A learned potential (PET-OMat) gave DFT its first guess, and found no other low minimum by pushing the atoms around this vacancy."]}, "run_times": {"this_property": ["The learned potential PET-OMat, relaxations of a supercell with a vacancy (55 atoms, 1 defect position): 21 s on 16 vCPUs (Intel Xeon).", "r²SCAN relaxation in a fixed cell, 2 runs (16 k-points): 18 s (55 atoms, 5 steps) and 29 s (56 atoms, 4 steps) on 16 vCPUs.", "r²SCAN single point, 4 runs (55 atoms): from 9 s (16 k-points) to 61 s (5×5×5 k-mesh) on 16 vCPUs, summing to 2.0 min.", "r²SCAN single point, 2 runs (7 atoms): 4 s (128 k-points) and 10 s (1,000 k-points) on 4 vCPUs (AMD EPYC).", "Together these used 52 vCPU-minutes.", "Its runs, timed or not, include those on the perfect crystal, but not any shared ones behind its element's energy."]}}